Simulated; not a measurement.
{"formula": "BeZnSn2As4", "space_group": "I-42m", "property": "electronic permittivity and Born charges", "method": {"name": "HSE06 perturbation theory, with the ions held, on the structure from r²SCAN", "program": "dft", "known_error": "In our tests of HSE06 on 19 crystals without moments, the electronic permittivity was typically 2% from the measured one, and at worst 35% too low."}, "notes": ["The indices and the reflectance, at normal incidence, hold well below the gap and above the vibrations, and the polarisability is by Clausius and Mossotti's relation. A single permittivity is a mean over directions, and the single index and the reflectance follow from the mean electronic permittivity. The principal indices are listed lowest first, and the birefringence is their spread.", "Tensors have x along a and y in the plane of a and b, and a Born tensor is that of the atom at its site's listed position, with a row for each direction of the field.", "The structure's stability wasn't tested in HSE06.", "The values leave out spin–orbit coupling.", "The remaining notes are on the crystal's structure and ground state.", "With spin–orbit coupling a gap in r²SCAN is usually too narrow, so it needn't be nearer the real one than the gap without."], "caution": "Some of these results are doubtful; see the notes after them.", "structure": {"cell": {"a": 5.781, "c": 11.359}, "sites": [["Be", "2a", 0, 0, 0], ["Zn", "2b", 0, 0, 0.5], ["Sn", "4d", 0, 0.5, 0.25], ["As", "8i", 0.2364, 0.2364, 0.1066]], "relaxed_in": "r²SCAN", "starting_structure": "a calculated one from the Alexandria database"}, "values": {"electronic_permittivity": 11.7, "refractive_index": 3.42, "principal_refractive_indices": [3.407, 3.432, 3.432], "birefringence": 0.025, "reflectance_below_the_gap": 0.3, "electronic_polarisability_Å3_per_formula_unit": 35.4, "electronic_permittivity_tensor": [[11.8, 0, 0], [0, 11.8, 0], [0, 0, 11.6]], "born_charges_e": [{"site": "Be", "mean": 1.13, "tensor": [[1.14, 0, 0], [0, 1.14, 0], [0, 0, 1.11]]}, {"site": "Zn", "mean": 1.78, "tensor": [[1.83, 0, 0], [0, 1.83, 0], [0, 0, 1.69]]}, {"site": "Sn", "mean": 2.34, "tensor": [[2.37, -0.23, 0], [0.23, 2.37, 0], [0, 0, 2.3]]}, {"site": "As", "mean": -1.9, "tensor": [[-1.93, 0, -0.09], [0, -1.93, -0.09], [-0.06, -0.06, -1.85]]}]}, "ground_state": {"method": "r²SCAN", "program": "dft", "energy_above_hull_meV_per_atom": 4, "magnetic_order": "none"}, "notes_on_the_results": {"notes": ["Where the gap without exact exchange is narrow or closed, as it is here, HSE06's electronic permittivity can be far off.", "The remaining notes are on the crystal's structure and ground state.", "In r²SCAN, a gap as narrow as this crystal's is often half the real one, or less."]}, "run_times": {"this_property": ["HSE06 single point (8 atoms, 75 k-points): 24 s on 16 vCPUs (AMD EPYC).", "HSE06 DFPT permittivity and Born charges with their ground state (8 atoms, 75 k-points, 1,440-point non-uniform k-mesh for the field's response in a reduced basis, 2×2×2 k-mesh for the exact exchange in that response): 45 min on 32 vCPUs (Intel Xeon).", "Together these used 24 vCPU-hours."]}}